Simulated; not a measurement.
{"formula": "Y3Fe6Co2Ni", "space_group": "R-3m", "property": "orbital make-up of the electronic states", "method": {"name": "r²SCAN, with Löwdin's projections of the states", "program": "our DFT code", "known_error": "In our tests on 61 crystals, our DFT code and VASP agreed within 0.05 eV on a centre and 1 point on a share nine times in ten, but another choice of orbitals often changes a share by 10 to 60% of itself, and typically moves a centre by 0.1 eV, or by 0.3 for an early metal's d and 0.7 for a metal's p."}, "notes": ["Our DFT code projects the states on free atoms' orbitals, made orthogonal by Löwdin's method, and our own script averages over energy, so counts and shares are approximate.", "A shell's centre is the mean energy of the middle 80% of its filled states, over all its element's atoms, and its marks are the means around their 10% and 90% points. Its count includes its share of the bonds, so a formally empty shell has one too.", "Energies are from the Fermi level, and states are counted down to −12 eV, or −17 for Y 4d. A shell may have gaps between its marks, so its centre is a mean and needn't be a level. Weight in a distant band can pull a mark far out, and the centre too.", "Densities of states are of both spins, and are converged to about 5%, except beside narrow peaks and in dips. Those at the Fermi level are averaged over about 0.1 eV, so beside a steep edge they take in its tail.", "The rest of the states lies in shells that aren't named, such as most elements' outer s, or in no orbital, as between the atoms. Most metals' empty p shells aren't projected on, so their neighbours' counts and shares take in part of that weight.", "The d shell of Y is wide enough to take in part of the neighbours' states, so its weight in the filled states and at the Fermi level can be too high.", "The remaining notes are on the crystal's structure and ground state.", "r²SCAN puts the magnetic metals Cr, Fe and Co too low in energy beside many of their compounds, so one that has been made can seem unstable, most of all where that element is among its competing phases.", "r²SCAN can give a metal moments that are too large, or that the real one lacks, and can choose the wrong order."], "structure": {"cell": {"a": 5.132, "c": 24.481}, "sites": [["Y", "3a", 0, 0, 0], ["Y", "6c", 0, 0, 0.1419], ["Fe", "18h", 0.1668, 0.8332, 0.253], ["Co", "6c", 0, 0, 0.3317], ["Ni", "3b", 0, 0, 0.5]], "relaxed_in": "r²SCAN", "starting_structure": "a calculated one from the Open Quantum Materials Database"}, "values": {"filled_shells": {"Y 4d": {"electrons_per_atom": 2.4, "centre_eV": -2.29, "lower_mark_eV": -4.7, "upper_mark_eV": -0.5}, "Fe 3d": {"electrons_per_atom": 6.7, "centre_eV": -2.79, "lower_mark_eV": -4.4, "upper_mark_eV": -1.0}, "Co 3d": {"electrons_per_atom": 7.8, "centre_eV": -2.76, "lower_mark_eV": -4.5, "upper_mark_eV": -1.3}, "Ni 3d": {"electrons_per_atom": 8.8, "centre_eV": -2.48, "lower_mark_eV": -3.6, "upper_mark_eV": -1.6}}, "states_at_the_fermi_level_per_eV_per_atom": 0.61, "mean_states_per_eV_per_atom_in_ranges_from_the_fermi_level": {"−1.5 to 0 eV": 0.88, "−0.3 to 0 eV": 0.52, "0 to 0.3 eV": 0.99, "0 to 1.5 eV": 1.0}, "shares_at_the_fermi_level_percent": {"Fe 3d": 46, "Y 4d": 19, "Co 3d": 12, "Ni 3d": 4, "the rest": 19}, "states_at_the_fermi_level_per_eV_per_atom_of_its_element": {"Y 4d": 0.46, "Fe 3d": 0.56, "Co 3d": 0.44, "Ni 3d": 0.3}}, "ground_state": {"method": "r²SCAN", "program": "our DFT code", "energy_above_hull_meV_per_atom": 83, "magnetic_order": "ferromagnetic"}, "notes_on_the_results": {"notes": ["Within 1.5 eV of the Fermi level the density of states, per eV and atom and averaged over about 0.1 eV, is highest (1.50) at −1.45 eV. Within 1.5 eV of the Fermi level it is lowest (0.50) at −0.15 eV."]}, "run_times": {"this_property": ["Our DFT code, r²SCAN single point with density of states (12 atoms, 8×8×8 k-mesh, 15×15×15 k-mesh for the density of states, spin-polarised): 58 s on 16 vCPUs (AMD EPYC)."]}}